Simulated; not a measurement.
{"formula": "KErCl4", "space_group": "C2/c", "property": "relaxed structure and formation energy", "method": {"name": "r²SCAN+rVV10", "program": "our DFT code"}, "notes": ["A learned potential took the relaxation's first steps, and DFT finished it. No distortion of lower symmetry was looked for, except any that an order of spins or orbitals brings, so the crystal may be unstable against one.", "The hull is built from a list of measured and predicted phases of these elements, in the same method. Most of those were relaxed by a learned potential and then loosely by DFT, which in a few left the potential's cell as it was.", "A label such as Cl1 counts that element's sites, in the structure's order.", "The formation energy is relative to bcc K, hcp Er (taken without spin, though weak 5d moments would lower that metal by about 20 meV per atom in r²SCAN with 4f frozen) and Cl₂ molecules.", "Er is calculated as trivalent, with its 4f electrons held in the core, so their moment and levels are left out. Its PAW file is pslibrary's, regenerated with an added f projector that was set by agreement with VASP.", "Holding 4f in the core leaves false steps in formation energy from one lanthanide to the next. The energy above the hull mostly cancels these steps. A frozen 4f shell overstates the lanthanides' contraction. In our r²SCAN tests against measured cells, insulators' volumes were typically 2% too large with Pr or Nd and 1 to 2% too small with Dy to Tm, against 0.5% too large with Y, La or Lu.", "The gap in r²SCAN+rVV10 is usually too narrow, but the 4f levels that are left out, above all Pr's and Tb's, can really lie inside a wide gap, and make the real one narrower still."], "structure": {"cell": {"a": 7.446, "b": 17.299, "c": 6.343, "beta": 110.94}, "sites": [["K", "4e", 0, 0.1828, 0.25], ["Er", "4e", 0, 0.4294, 0.25], ["Cl", "8f", 0.2073, 0.4535, 0.6744], ["Cl", "8f", 0.2382, 0.3288, 0.2256]], "relaxed_in": "r²SCAN+rVV10", "before_relaxation": {"source": "a calculated one from the Alexandria database", "space_group": "C2/c", "cell": {"a": 8.109, "b": 17.329, "c": 6.797, "beta": 114.07}, "sites": [["K", "4e", 0, 0.1793, 0.25], ["Er", "4e", 0, 0.4328, 0.25], ["Cl", "8f", 0.1924, 0.4529, 0.6688], ["Cl", "8f", 0.2262, 0.3307, 0.2515]]}}, "values": {"formation_energy_eV_per_atom": -2.562, "energy_above_hull_meV_per_atom": 54, "band_gap_eV": 5.55, "gap_is_direct": false, "least_direct_gap_eV": 5.6, "density_g_per_cm3": 3.03, "volume_Å3_per_atom": 31.79, "magnetic_order_without_4f_moments": "none", "dimensions_of_bonding": 3, "is_polar": false, "nearest_neighbours_Å": {"Er–Cl": 2.53, "K–Cl": 3.12}, "neighbours": {"K": "6 Cl (2 at 3.12, 2 at 3.13 and 2 at 3.20 Å)", "Er": "6 Cl (2 at 2.53, 2 at 2.61 and 2 at 2.69 Å) [ErCl₆ octahedron, angles 82 to 102°]", "Cl1": "2 Er at 2.61 and 2.69 Å (98° apart) and 1 K at 3.13 Å", "Cl2": "1 Er at 2.53 Å and 2 K at 3.12 and 3.20 Å"}, "lowest_mixture_of_other_formulas": [{"formula": "KEr2Cl7", "space_group": "P2_1/c", "share_of_atoms": 0.556, "formation_energy_eV_per_atom": -2.654, "structure_is_from": "the Materials Project"}, {"formula": "K2ErCl5", "space_group": "Pnma", "share_of_atoms": 0.444, "formation_energy_eV_per_atom": -2.569, "structure_is_by_analogy": true}], "energy_above_that_mixture_meV_per_atom": 54}, "notes_on_the_results": {"notes": ["Through its 6 Cl, Er shares edges with 2 Er. That count leaves out K.", "Another structure of this formula, one built by analogy with a form of NaErCl₄, in space group P2/c, lies 9 meV per atom below the crystal. That structure has a formation energy of −2.571 eV per atom and 29.2 Å³ per atom, and is listed with 12 atoms in its primitive cell. On its own mesh of k-points, that structure's gap is 5.5 eV in r²SCAN+rVV10.", "No moments survive from a start with parallel spins.", "The band gap is indirect, from Γ to a point near k = (0.24, 1, −0.42). The least direct gap lies at a point near k = (0.08, 1, −0.42). Here k is in the reciprocal axes of the conventional cell."], "on_the_method": {"known_error": "On compounds with a large volume per atom in our tests, it missed measured formation enthalpies by 0.06 eV per atom and volumes by 1.7% on average. Its competing phases and elements may have used any of our builds. Put on one zero, their energies agreed within 0.13 meV per atom in nine of ten, but about one magnetic run in fifty ended in another state."}}, "run_times": {"relaxation_and_ground_state": ["The learned potential PET-OMat, first guess at the structure, which DFT may not use (12 atoms): 9 s on 4 vCPUs (AMD EPYC).", "Our DFT code, r²SCAN+rVV10 single point (12 atoms, 24 k-points, spin-polarised): 20 s on 4 vCPUs (Intel Xeon).", "Our DFT code, r²SCAN+rVV10 single point (12 atoms, 120 k-points): 8 s on 16 vCPUs (Intel Xeon).", "Our DFT code, r²SCAN+rVV10 relaxation, 2 runs (12 atoms, 24 k-points): 5 s (2 steps) and 15 s (8 steps) on 16 vCPUs (Intel Xeon).", "Our DFT code, r²SCAN+rVV10 single point with band energies, 3 runs (12 atoms, 24 k-points): from 7 s (bands at 36 k-points) to 16 s (bands at 83 k-points) on 16 vCPUs (Intel Xeon), summing to 30 s.", "Together these used 17 vCPU-minutes."]}}